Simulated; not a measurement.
{"formula": "Zn12Sn", "space_group": "I4/mmm", "property": "plasma frequency and Fermi velocity", "method": {"name": "r²SCAN", "program": "The DFT code and BoltzTraP2 26.3.1", "known_error": "In our tests on 28 metals, its plasma frequencies missed the measured ones by 13% in the median and were mostly too high, most of all in the magnets Fe and FeSn, at 1.7 and 2.6 times the measured."}, "notes": ["BoltzTraP2 interpolated the bands from 1765 irreducible k-points. The sums over the Fermi surface are at 300 K, without spin–orbit coupling. The plasma frequency is Drude's, unscreened. All electrons are taken to have one mean free path λ, which isn't calculated. Correlations that make electrons heavier are left out.", "The remaining notes are on the crystal's structure and ground state.", "r²SCAN puts grey tin, the reference for Sn, about 0.1 eV per atom too far below white tin, the metal (against the real difference in Mehl et al., arXiv:2010.07168). So a metal's formation energy can be about 0.1 eV too high for each Sn atom, as our fit to measured intermetallics also finds, with a wide scatter. That changes its energy above the hull only where elemental Sn is a competing phase."], "structure": {"cell": {"a": 8.889, "c": 5.141}, "sites": [["Zn", "8f", 0.25, 0.25, 0.25], ["Zn", "8i", 0.3542, 0, 0], ["Zn", "8j", 0.2751, 0.5, 0], ["Sn", "2a", 0, 0, 0]], "relaxed_in": "r²SCAN", "starting_structure": "a calculated one from the Alexandria database"}, "values": {"plasma_frequency_eV": 6.93, "rms_fermi_velocity_1e5_m_per_s": 10.6, "resistivity_times_mean_free_path_1e-16_ohm_m2": 11.4, "lowest_plasma_frequency_eV": 6.73, "highest_plasma_frequency_eV": 7.33, "resistivity_times_mean_free_path_along_best_axis_1e-16_ohm_m2": 10.8, "resistivity_times_mean_free_path_along_worst_axis_1e-16_ohm_m2": 11.8}, "ground_state": {"method": "r²SCAN", "program": "dft", "energy_above_hull_meV_per_atom": 79, "magnetic_order": "none"}, "notes_on_the_results": {"notes": ["The plasma frequency is 6.73 eV in the ab plane and 7.33 along c, with a root mean square of 6.93. On their own k-mesh, these sums have 0.26 states per eV and atom at the Fermi level.", "The resistivity times λ is 11.8 × 10⁻¹⁶ Ω m² in the ab plane and 10.8 along c, with a harmonic mean of 11.4."]}, "run_times": {"this_property": ["r²SCAN single point with band energies (13 atoms, 256 k-points, bands at 46 k-points): 23 s on 4 vCPUs (AMD EPYC).", "r²SCAN single point with band energies, 9 runs (13 atoms, 256 k-points): from 10 s (bands at 120 k-points) to 63 s (bands at 714 k-points) on 16 vCPUs (AMD EPYC), summing to 3.9 min.", "BoltzTraP2, band interpolation and Boltzmann transport, 5 runs (13 atoms, 6 bands): from 10 s (265 irreducible k-points) to 26 s (1,765 irreducible k-points) on 4 vCPUs (AMD EPYC), summing to 75 s.", "Together these used 69 vCPU-minutes."]}}